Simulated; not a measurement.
{"film": "amorphous Ga–Zn oxide (Ga:Zn = 1:1)", "defect": "one added H", "series": "Added H atoms in amorphous Ga–Zn oxide (Ga:Zn = 1:1), from site to site", "method": "Plane-wave PAW DFT in our DFT code, at the one k-point (¼, ¼, ¼) and at the film's own fixed lattice. r²SCAN found the structures, with the middle of a smooth cutoff at 330 eV in the searches and then at 540 eV. HSE06, DD-PBE0 and HISS are single points at those structures, at 510 eV. DD-PBE0 has 1/ε∞ = 0.306 of exact exchange, by the film's calculated ε∞, and HISS is a double range-separated hybrid. An even number of electrons was relaxed without spin, and then tested for a lower magnetic state in r²SCAN, but in the hybrids only at saddles with a narrow gap. \"HSE06, relaxed\" is no single point, but has each structure converged again in HSE06. At each charge DFT relaxed starting structures about the site, and for a full shell that stayed there a learned potential proposed more. The lowest form at the site was taken, which needn't be the lowest in the cell. Where hops were searched, it then settled, step by step, into any lower minimum that it reaches with its electrons kept, either over less than 0.2 eV or, if that minimum is no hop away, by a way no higher than its lowest hop. Values are for the settled form unless they say otherwise. H was searched throughout one sphere, of radius 3.5 Å about an O, so its forms lie at different places. At +1 it's a hydroxyl. At −1 it was searched as H⁻ on metal, and separately as a hydroxyl beside two electrons that metals trap within 4.2 Å of the H, and a level takes the lower of those in each method unless it says otherwise. That second search mostly began by drawing two metals together as the O between them made way. It had no learned potential, hops or settling, so how fast its form arises is unknown, and charge 0 wasn't started from it. A formation energy has the Fermi level at the conduction edge, counts O from ½O₂ and H from ½H₂ at rest, and has Kumagai and Oba's correction for a charge's images. A level (q/q′) is the Fermi level at which those charges tie. Levels are counted from the same method's conduction edge in the perfect cell, with its atoms at rest, so a negative one is in the gap and a positive one in the band. That edge is at Γ, from a 2×2×2 mesh. Electrons that spread over more than a quarter of the atoms are the band's, and give no value. Atoms' shares and charges, lengths and harmonic wavenumbers are r²SCAN's. A free energy adds the ideal gas and three modes for each atom that comes or goes, and no other change in the film's vibrations or edges. To see whether the glass itself had relaxed, each full shell's form was undone, with any missing O put back in the best of up to 25 holes. A form one hop away wasn't, and may include such a gain. It's the end of one of the lowest few hops, and others may end lower. In, Ga and Zn count as bonded to O within 2.65, 2.35 and 2.5 Å, and to H within 2.45, 2.2 and 2.25. A bond to O is broken or made if it passes that by 0.15 Å on both sides. Coordinates are in Å from the O, the vacant site, the H or the middle of two H.", "film's_making": "The film is modelled by 8 cubic, periodic and stoichiometric cells of 162 atoms, with no surface and no hydrogen of their own. A learned potential cooled each from a melt, at 10 K/ps from 1,900 to 700 K, at no pressure. r²SCAN relaxed the cells to zero pressure, though a cube keeps a shear stress of about 1 GPa, and aged them: it put a vacancy (neutral, and +2) or a proton at each O, or a hydride beside each metal atom, relaxed, undid that and relaxed again, and kept any form that was over 0.04 eV lower with no O–O or metal–metal bond. A wider search can still find lower ones. A sputtered or ALD film isn't made so, and its structure may differ.", "known_errors": "At 34 sites r²SCAN's search was repeated with twice the effort and another seed. Of their 60 forms, 49 kept their energy within 0.05 eV. Seven came out lower, by up to 0.4 eV (about 30% of r²SCAN's gap), and four higher, by up to 0.75. Forms in five compositions were relaxed again in cells eight times as large, in r²SCAN at the lower cutoff and with no new search. Some bare vacancies then gave their electrons to the band, and fell by 0.4 to 1.5 eV (30% of r²SCAN's gap or more), so the small cell can hold forms that a film wouldn't. They were all three neutral ones whose filled level lay within 0.3 eV of the conduction edge, three of 13 from there to 0.7, and seven of nine at +1 within 0.6, but none of 13 deeper forms. With electrons kept at the defect, 39 levels moved by 0.05 eV (root mean square; 4% of that gap), and 81 formation energies by 0.06, but 20 others, in which more than five atoms move over 0.5 Å, by 0.18 (15%). At the same structures, 16 r²SCAN levels differed in VASP by 0.04 eV, and 40 formation energies by 0.07 (root mean squares; 3 and 5% of the gap). From each method's conduction edge, 29 levels lay on average 0.57 eV higher in r²SCAN than in the RPA with G₀W₀'s edge, and 0.40 higher in HSE06 (19 and 14% of G₀W₀'s gap). DD-PBE0's and HISS's differed from the RPA's by 2 and 5% of it (root mean squares), though their gaps are 17% wider. Those tests were made before the hydroxyl was searched at −1. With about twice the starts its energy stayed within 0.05 eV at 17 of 24 sites, fell at six, by up to 0.3 eV (about 25% of r²SCAN's gap), and rose at one, by 0.4. A site then also starts from the whole cell's other minima, which lowered about one in eight, by a median of 0.3 eV and up to 1.2. Others may be missed by as much. In cells eight times as large, 20 forms with two electrons trapped beside one H were relaxed again too. Five of the nine whose filled level lay over r²SCAN's conduction edge or within 0.3 eV of it gave them to the band, but none of 11 deeper ones. With their electrons kept, their levels moved by 0.05 eV (root mean square; 3% of r²SCAN's gap). With the hydroxyl, 13 r²SCAN levels differed in VASP by 0.02 eV (2% of the gap), and 11 lay on average 0.57 eV over the RPA's, HSE06's 0.36 over, DD-PBE0's 0.04 under and HISS's 0.06 over (19, 12, 1 and 2% of G₀W₀'s gap). The correction for images puts its whole charge at the H, which by a model of two point charges lowers its level by about 0.02 eV.", "lab_check": "We found no measured thermodynamic level or formation energy of this defect in an amorphous film, so those and their trends with composition are unchecked. r²SCAN and HSE06 make H a shallow donor in crystalline ZnO, In₂O₃ and β-Ga₂O₃, as H or muonium is observed to be, while DD-PBE0 and HISS put its (+1/−1) level 0.3 eV under β-Ga₂O₃'s conduction edge. In dense amorphous InGaZnO₄ each method makes the lowest H⁺ stabler than the lowest H⁻ up to the conduction edge, in all eight cells, and in HSE06 no neutral atom was stable at any of 58 sites, as measured carriers and muons imply. A hydroxyl beside two trapped electrons, which was searched after that check, is stabler than the cell's lowest H⁺ at the edge in one of them in DD-PBE0 and HISS, and in none in r²SCAN or HSE06. With no bar set, H⁻'s filled level there (at the 50 or so sites where it stood out from the valence band) was on average 27% shallower in HSE06 than a measured state that grows with H but may be OH's, and 3 to 6% deeper in HISS and DD-PBE0. Five of hydrogen's harmonic wavenumbers in crystalline ZnO and In₂O₃ were 5.3% from measured ones in r²SCAN (root mean square, with the stretches' anharmonicity taken out), which just misses our bar of 5%. HSE06's gap of amorphous InGaZnO₄ is 21% under measured ones, and DD-PBE0's and HISS's are 8 to 9% over.", "cell": {"atoms": "Ga36 Zn36 O90", "side_Å": 12.64, "film's_density_g/cm³": 5.17}, "site": "cell 4, site 148, an O that was chosen at random, apart from its cell's others", "cell's_gap_eV": {"r²SCAN": 1.6, "HSE06": 2.83, "DD-PBE0": 4.1, "HISS": 3.76, "HSE06, relaxed": 2.86}, "calculated_static_permittivity_in_the_correction": 10.8, "charges": [{"charge": "+1", "starting_structures": "56, of which 13 went to another place or bonding", "hydrogen_is": "a hydroxyl", "hydrogen": [{"nearest_O_Å": 0.968, "next_O_Å": 2.42, "between_those_O_Å": 2.9, "nearest_O's_metals": "Zn at 1.94 Å (4 O), Zn at 2.08 Å (4 O), Zn at 2.20 Å (4 O)", "Bader_charge_e": 0.57}], "from_the_chosen_site_Å": 4.79, "film's_change": {"furthest_move": "Zn by 0.56 Å", "move_over_0.5_Å": "2 Zn", "bonds_broken": "3 Zn–O", "bonds_made": "1 Zn–O"}, "atoms_within_3.5_Å_xyz": "H 0.00 0.00 0.00; O 0.70 0.42 -0.52; Zn 0.90 -0.85 -1.97; Zn -1.40 0.45 1.84; O 0.50 0.20 2.36; Zn 1.66 1.26 1.28; O -1.89 -1.32 1.09; Zn -0.09 1.64 -2.01; O -1.49 2.12 0.71; O -0.14 -2.44 -1.95", "H's_wavenumbers_cm⁻¹": [3688, 924, 641], "formation_energy_eV": {"r²SCAN": -0.33, "HSE06": -0.09, "DD-PBE0": 0.39, "HISS": 0.15, "HSE06, relaxed": -0.07}, "of_which_the_images'_correction_in_r²SCAN_eV": 0.11}, {"charge": "0", "searched_without": "any start from the hydroxyl beside trapped electrons, which with one electron may be a form too, and the lowest", "starting_structures": "2, of which 1 trapped their charge elsewhere in the film and 1 gave electrons to the conduction band", "no_form": "r²SCAN found none here, and the hybrids weren't tried."}, {"charge": "−1", "searched_as": "H⁻ on metal", "starting_structures": "45, of which 14 went to another place or bonding and 2 gave electrons to the conduction band", "hydrogen_is": "H on metal", "hydrogen": [{"nearest_O_Å": 2.676, "its_metals": "Ga at 1.55 Å (3 O)", "Bader_charge_e": -0.41}], "from_the_chosen_site_Å": 2.74, "film's_change": {"furthest_move": "O by 1.27 Å", "move_over_0.5_Å": "4 O", "bonds_broken": "3 Ga–O and 2 Zn–O", "bonds_made": "1 Ga–O and 2 Zn–O"}, "atoms_within_3.5_Å_xyz": "H 0.00 0.00 0.00; Ga -0.52 -1.46 -0.07; Ga -0.08 1.78 -1.81; O -1.04 1.20 2.15; O -1.86 1.18 -1.57; Zn -2.16 1.60 0.35; O 1.27 -1.23 2.16; O 0.92 -2.61 -0.41; Ga 0.07 -0.06 2.82; O 1.65 2.05 -1.01; O -1.36 -2.02 1.54; O -1.83 -1.80 -1.34; O 0.46 0.25 -2.85; Zn 2.51 -1.49 0.69; O -0.74 3.05 -0.32; Zn 3.02 1.24 0.33; O 3.18 -0.42 -0.78; O 1.90 2.13 1.66; O -3.34 -0.02 0.53; Ga -2.62 -0.34 -2.16; Zn 2.33 -0.17 -2.51; Ga 0.74 3.26 0.73", "H's_wavenumbers_cm⁻¹": [1948, 740, 647], "formation_energy_eV": {"r²SCAN": 0.53, "HSE06": 0.33, "DD-PBE0": -0.23, "HISS": -0.15, "HSE06, relaxed": 0.32}, "of_which_the_images'_correction_in_r²SCAN_eV": 0.12, "to_add_for_a_free_energy_eV": {"for its H, against 0.05 bar of H₂": {"100 °C": 0.32}}}, {"charge": "−1", "searched_as": "a hydroxyl beside two trapped electrons", "starting_structures": "87, of which 20 went to another place or bonding, 14 gave electrons to the conduction band and 2 trapped their charge elsewhere in the film", "hydrogen_is": "a hydroxyl", "hydrogen": [{"nearest_O_Å": 0.984, "next_O_Å": 1.81, "between_those_O_Å": 2.75, "nearest_O's_metals": "Zn at 1.89 Å (2 O), Zn at 1.97 Å (4 O)", "Bader_charge_e": 0.61}], "trapped_electrons": {"of_the_highest_filled_level": "Zn with 2 O has 22% (and gains 0.53 e), Ga with 3 O has 19% (and gains 0.68 e)", "closest_of_those_metals": "Zn–Ga at 2.32 Å, against 3.17 in the perfect film"}, "from_the_chosen_site_Å": 1.77, "film's_change": {"furthest_move": "O by 1.54 Å", "move_over_0.5_Å": "5 O, 2 Zn and 2 Ga", "bonds_broken": "1 Ga–O and 6 Zn–O", "bonds_made": "1 Ga–O and 4 Zn–O"}, "atoms_within_3.5_Å_xyz": "H 0.00 0.00 0.00; O -0.25 -0.64 0.70; O 0.34 1.59 -0.80; Zn 1.03 -0.29 2.05; Zn -1.90 0.13 1.46; O 1.76 -0.76 -1.48; Ga 1.10 0.76 -2.27; Zn 0.83 -2.45 -1.20; O 2.60 0.63 1.18; Ga -1.03 2.74 -0.26; Zn 1.85 2.26 0.43; O -1.86 2.19 1.43; O -3.19 -0.59 0.16; O -0.91 -2.39 -2.05; Zn -2.55 -1.87 -1.03; Zn 3.29 -0.42 -0.35", "H's_wavenumbers_cm⁻¹": [3369, 1037, 875], "trapped_electrons'_Kohn–Sham_level_eV": {"r²SCAN": -1.3, "HSE06": -2.11, "DD-PBE0": -3.25, "HISS": -2.77, "HSE06, relaxed": -2.08}, "formation_energy_eV": {"r²SCAN": 0.55, "HSE06": 0.34, "DD-PBE0": -0.16, "HISS": 0.07, "HSE06, relaxed": 0.32}, "of_which_the_images'_correction_in_r²SCAN_eV": 0.07, "relaxed_at_+1,_in_r²SCAN_at_the_lower_cutoff": {"over_the_form_given_at_+1_eV": 0.75, "film's_furthest_atom_from_its_first_place_Å": 1.58}}], "level_(+1/−1)_from_the_conduction_edge_eV": {"r²SCAN": 0.43, "HSE06": 0.21, "DD-PBE0": -0.31, "HISS": -0.15, "HSE06, relaxed": 0.19}, "that_level_with_each_form_at_−1_eV": {"searched as H⁻ on metal": {"r²SCAN": 0.43, "HSE06": 0.21, "DD-PBE0": -0.31, "HISS": -0.15, "HSE06, relaxed": 0.19}, "searched as a hydroxyl beside two trapped electrons": {"r²SCAN": 0.44, "HSE06": 0.22, "DD-PBE0": -0.28, "HISS": -0.04, "HSE06, relaxed": 0.2}}, "stable_charge_at_the_conduction_edge,_before_any_hop": {"r²SCAN": "+1", "HSE06": "+1", "DD-PBE0": "−1", "HISS": "−1", "HSE06, relaxed": "+1"}, "those_methods_agree_on_it": false, "notes": ["At charge +1, it settled outside the places or the bonding that were searched, and the values are for where it went.", "In the first form at −1, the film doesn't go back once the defect is undone, but in r²SCAN stays 0.16 eV over where it began.", "In the second form at −1, the film doesn't go back once the defect is undone, but in r²SCAN stays 1.16 eV over where it began."], "note_on_the_runs": "A run of rough relaxations has up to four, with the time of all and the steps of the longest.", "run_times": ["rough r²SCAN relaxations of a search, in our DFT code, 56 runs (162 to 163 atoms): 90 to 2,168 s each on 4 vCPUs (AMD EPYC, Intel Xeon).", "relaxations with a learned potential, and not DFT, 2 runs (163 atoms): 5 to 6 s each on one shared H100.", "r²SCAN relaxation and single point, in our DFT code, 5 runs (162 to 163 atoms): 198 to 482 s each on 8 vCPUs (AMD EPYC, Intel Xeon).", "single points in HSE06, DD-PBE0, HISS, with the search for lower states, in our DFT code (163 atoms): 930 s on 16 vCPUs (AMD EPYC).", "HSE06 relaxation and single point, in our DFT code (163 atoms): 437 s on 16 vCPUs (AMD EPYC).", "r²SCAN force constants by finite differences, in our DFT code, 3 runs (163 atoms): 145 to 846 s each on 8 vCPUs (AMD EPYC, Intel Xeon).", "single points in HSE06, DD-PBE0, HISS, with the search for lower states, in our DFT code, 2 runs (163 atoms): 40 to 57 s each on one H100.", "HSE06 relaxation and single point, in our DFT code, 2 runs (163 atoms): 21 to 29 s each on one H100.", "the molecule H₂ in each method, in our DFT code (2 atoms): 50 s on one H200.", "rough r²SCAN relaxations of a search, in our DFT code (162 atoms): 8 s on one H200.", "r²SCAN relaxation and single point, in our DFT code (162 atoms): 13 s on one H200.", "single points in HSE06, DD-PBE0, HISS, with the search for lower states, in our DFT code (162 atoms): 40 s on one H200.", "HSE06 relaxation and single point, in our DFT code (162 atoms): 18 s on one H200.", "single points in r²SCAN, HSE06, DD-PBE0, HISS, with the search for lower states, in our DFT code (162 atoms): 104 s on one H200.", "single points in HSE06, with the search for lower states, in our DFT code (162 atoms): 31 s on one H200."]}